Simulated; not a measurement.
{"formula": "PrNiZn", "space_group": "P-62m", "property": "Bader charges", "method": {"name": "r²SCAN, with Bader's analysis of the density", "program": "our DFT code", "known_error": "In our tests on ten compounds of lanthanides with 4f in the core, our DFT code's charge on the lanthanide was 0.03 to 0.08 e higher than VASP's, and no other element's differed by more."}, "notes": ["Sites are numbered by element in the order of the structure's list, and are given only where an element's atoms differ by 0.05 e or more.", "A Bader charge is not an oxidation state: in a salt it's usually smaller, and in an alloy it also counts how the atoms share the space.", "Our own script averages the atoms' charges, and gives any maximum of the density on a bond between two like atoms of a non-metal or metalloid to those atoms.", "Electrons between the atoms, as in an electride, count as an atom's unless the density has a maximum there.", "The remaining notes are on the crystal's structure and ground state.", "Pr is calculated as trivalent, with its 4f electrons held in the core, so their moment and levels are left out. Its PAW file is pslibrary's, regenerated with an added f projector that was set by agreement with VASP."], "values": {"mean_charges_e": {"Pr": 1.29, "Ni": -0.97, "Zn": -0.32}, "charges_of_unlike_sites_e": {"Ni1": -0.76, "Ni2": -1.08}, "mean_basin_volumes_Å3": {"Pr": 20.9, "Ni": 18.9, "Zn": 18.0}}, "structure": {"cell": {"a": 7.193, "c": 3.866}, "sites": [["Pr", "3f", 0.416, 0, 0], ["Ni", "1a", 0, 0, 0], ["Ni", "2d", "1/3", "2/3", 0.5], ["Zn", "3g", 0.7724, 0, 0.5]], "relaxed_in": "r²SCAN", "starting_structure": "a calculated one from the Materials Project"}, "ground_state": {"method": "r²SCAN", "program": "our DFT code", "energy_above_hull_meV_per_atom": 10, "magnetic_order_without_4f_moments": "none"}, "run_times": {"this_property": ["Our DFT code, r²SCAN single point with Bader charges (9 atoms, 637 k-points): 68 s on 4 vCPUs (AMD EPYC)."]}}